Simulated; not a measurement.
{"formula": "NiIr3B3", "space_group": "R-3", "property": "plasma frequency and Fermi velocity", "method": {"name": "r²SCAN", "program": "The DFT code and BoltzTraP2 26.3.1", "known_error": "In our tests on 28 metals, its plasma frequencies missed the measured ones by 13% in the median and were mostly too high, most of all in the magnets Fe and FeSn, at 1.7 and 2.6 times the measured."}, "notes": ["BoltzTraP2 interpolated the bands from 1738 irreducible k-points. The sums over the Fermi surface are at 300 K, without spin–orbit coupling. The plasma frequency is Drude's, unscreened. All electrons are taken to have one mean free path λ, which isn't calculated. Correlations that make electrons heavier are left out."], "values": {"plasma_frequency_eV": 2.17, "rms_fermi_velocity_1e5_m_per_s": 2.18, "resistivity_times_mean_free_path_1e-16_ohm_m2": 27.6, "lowest_plasma_frequency_eV": 2.1, "highest_plasma_frequency_eV": 2.2, "resistivity_times_mean_free_path_along_best_axis_1e-16_ohm_m2": 26.8, "resistivity_times_mean_free_path_along_worst_axis_1e-16_ohm_m2": 29.6}, "structure": {"cell": {"a": 6.245, "c": 13.623}, "sites": [["Ni", "6c", 0, 0, 0.1702], ["Ir", "18f", 0.009, 0.3059, 0.6004], ["B", "18f", 0.008, 0.3716, 0.4299]], "relaxed_in": "r²SCAN", "starting_structure": "a calculated one from the Alexandria database"}, "ground_state": {"method": "r²SCAN", "program": "dft", "energy_above_hull_meV_per_atom": 50, "magnetic_order": "none"}, "notes_on_the_results": {"notes": ["The plasma frequency is 2.20 eV in the ab plane and 2.10 along c, with a root mean square of 2.17. On their own k-mesh, these sums have 0.41 states per eV and atom at the Fermi level.", "The resistivity times λ is 26.8 × 10⁻¹⁶ Ω m² in the ab plane and 29.6 along c, with a harmonic mean of 27.6."]}, "run_times": {"this_property": ["r²SCAN single point with band energies, 8 runs (14 atoms, 7×7×7 k-mesh): from 10 s (bands at 90 k-points) to 27 s (bands at 869 k-points) on 16 vCPUs (AMD EPYC), summing to 2.3 min.", "BoltzTraP2, band interpolation and Boltzmann transport, 4 runs (14 atoms, 4 bands): from 3 s (90 irreducible k-points) to 15 s (1,738 irreducible k-points) on 4 vCPUs (AMD EPYC), summing to 25 s.", "Together these used 38 vCPU-minutes."]}}